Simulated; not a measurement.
{"formula": "Rb2CaCe2Se6", "space_group": "C2/m", "property": "electric field gradients and quadrupole couplings", "method": {"name": "r²SCAN+rVV10", "program": "dft", "known_error": "In our tests on 74 crystals, 83 quadrupole couplings of various elements lay typically 10% from the measured ones, and within 25% four times in five, though small ones can be far off."}, "notes": ["The gradients are for atoms at rest. Vzz is the tensor's principal value of largest size. A coupling is the size of eQVzz/h, for the isotope's tabulated quadrupole moment Q (Stone, IAEA, INDC(NDS)-0833, 2021). A site's number counts its element's sites in the structure's order.", "Spin–orbit coupling is left out, which can move the gradients at and beside Ce. In our tests it moved some heavy elements' by next to nothing, and Bi's in Bi₂Se₃ by over half.", "The remaining notes are on the crystal's structure and ground state.", "r²SCAN leaves the 4f electron of trivalent Ce at the Fermi level, which can make an insulator a metal. A partly filled 4f shell has several states in r²SCAN, and a calculation can end in one that is up to 0.1 eV per atom above the lowest.", "The gap in r²SCAN+rVV10 is typically 20 to 30% too narrow, by our tests."], "caution": "The crystal's structure or ground state is in some doubt; see the notes after the results.", "structure": {"cell": {"a": 7.318, "b": 12.731, "c": 8.314, "beta": 106.41}, "sites": [["Rb", "4g", 0, 0.1622, 0], ["Ca", "2c", 0, 0, 0.5], ["Ce", "4h", 0, 0.3341, 0.5], ["Se", "4i", 0.2828, 0, 0.3052], ["Se", "8j", 0.2343, 0.1735, 0.6938]], "relaxed_in": "r²SCAN+rVV10", "starting_structure": "a calculated one from the Alexandria database"}, "values": {"sites": {"Rb": {"Vzz_1e21_V_per_m2": -4.2, "asymmetry": 0.2, "Vzz_axis": "at 43° to its shortest bond (to Se)", "isotope": "87Rb", "quadrupole_coupling_size_MHz": 13.6, "highest_NQR_line_MHz": 6.83}, "Ca": {"Vzz_1e21_V_per_m2": 0.97, "asymmetry": 0.3, "isotope": "43Ca", "quadrupole_coupling_size_MHz": 0.96, "highest_NQR_line_MHz": 0.204}, "Ce": {"Vzz_1e21_V_per_m2": 5.13, "asymmetry": 0.07}, "Se1": {"Vzz_1e21_V_per_m2": 0.76, "asymmetry": 0.06}, "Se2": {"Vzz_1e21_V_per_m2": 0.71, "asymmetry": 0.08}}}, "ground_state": {"method": "r²SCAN+rVV10", "program": "dft", "energy_above_hull_meV_per_atom": 54, "magnetic_order": "none"}, "notes_on_the_results": {"notes": ["The remaining notes are on the crystal's structure and ground state.", "Its Ce comes out tetravalent, with no moment, which is doubtful in a compound without N, O, F or Cl: in our tests Ce was trivalent in all 30 such compounds that had a gap and a measured structure, though most of their formulas ask for that. So the real crystal, if it exists, may have moments on Ce, and then a narrower gap or none, whatever the method's usual error."]}, "run_times": {"this_property": ["r²SCAN+rVV10 single point with electric field gradients (11 atoms, 100 k-points): 46 s on 16 vCPUs (Intel Xeon)."]}}